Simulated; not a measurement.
{"formula": "Sc6IrGe2", "space_group": "P-62m", "property": "magnetic moments under pressure", "method": {"name": "r²SCAN, from cells of slightly less and more volume with the shape and atoms relaxed, at 0 K", "program": "dft", "known_error": "In our tests of r²SCAN on three strongly magnetic metals, the net moment's fall with pressure was within 12% of the measured one in two of them, but three times too small in YFe₂, and in 29 crystals whose d ln m/d ln V was 1 or more, another meta-GGA found no magnetic order in half, and typically differed by a factor of two in the rest."}, "notes": ["The values leave out spin–orbit coupling."], "caution": "Some of these results are doubtful; see the notes after them.", "structure": {"cell": {"a": 7.301, "c": 4.003}, "sites": [["Sc", "3f", 0.4052, 0, 0], ["Sc", "3g", 0.749, 0, 0.5], ["Ir", "1a", 0, 0, 0], ["Ge", "2d", "1/3", "2/3", 0.5]], "relaxed_in": "r²SCAN", "starting_structure": "a calculated one from the Open Quantum Materials Database"}, "values": {"log_moment_slope_with_log_volume": -0.22, "hydrostatic_bulk_modulus_GPa": 90.9}, "ground_state": {"method": "r²SCAN", "program": "dft", "energy_above_hull_meV_per_atom": 53, "magnetic_order": "ferromagnetic"}, "notes_on_the_results": {"notes": ["With 2% less and more volume (steps of 0.02 in ln V), and the shape and atoms relaxed, in the same magnetic order, the pressure changes by +1.89 and −1.75 GPa, which is a bulk modulus of 90.9 GPa. Each 1% of volume changes a by 0.31% and c by 0.38%.", "The integral of the spin density's size, which is 0.24 μB per atom, changes by +0.39% when squeezed and by −0.48% when stretched, so d ln m/d ln V is −0.22. The net moment changes by +0.010 and −0.012 μB per formula unit.", "Its elastic constants didn't settle whether the structure is mechanically stable, and these results are for it with its symmetry kept.", "The remaining notes are on the crystal's structure and ground state.", "DFT often gives a metal weak moments that the real one lacks, so this one's may not be real."]}, "run_times": {"this_property": ["r²SCAN relaxation in a fixed cell, 5 runs (9 atoms, 588 k-points, spin-polarised): from 33 s (2 steps) to 69 s (3 steps) on 16 vCPUs (Intel Xeon), summing to 3.8 min."]}}